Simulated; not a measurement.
{"formula": "Sc3Zr3FeTe2", "space_group": "P-62m", "property": "altermagnetism and spin splitting", "method": {"name": "r²SCAN", "program": "dft", "known_error": "Its classing of a given order agreed with a second analysis for all 137 antiferromagnets in our tests, so it is as sure as the calculated order and structure."}, "notes": ["In the calculated order, spins are opposed in half of the Fe–Fe pairs at 3.73 Å. The real crystal's pattern can be another.", "The values leave out spin–orbit coupling.", "The remaining notes are on the crystal's structure and ground state.", "A non-collinear magnetic order, of which none was calculated, may be lower.", "r²SCAN can give a metal moments that are too large, or that the real one lacks, and can choose the wrong order."], "caution": "The crystal's structure or ground state is in some doubt; see the notes after the results.", "values": {"is_altermagnet": false, "largest_spin_moment_within_a_sphere_μB": 1.99}, "structure": {"cell": {"a": 7.791, "c": 3.731}, "sites": [["Sc", "3f", 0.396, 0, 0], ["Zr", "3g", 0.7629, 0, 0.5], ["Fe", "1a", 0, 0, 0], ["Te", "2d", "1/3", "2/3", 0.5]], "relaxed_in": "r²SCAN", "starting_structure": "a calculated one from the Open Quantum Materials Database"}, "ground_state": {"method": "r²SCAN", "program": "dft", "energy_above_hull_meV_per_atom": 35, "magnetic_order": "antiferromagnetic"}, "notes_on_the_results": {"notes": ["It isn't an altermagnet, since a translation takes one spin's atoms to the other's, which makes the two spins' bands the same at every k-point. None of the orders that were searched is one.", "The remaining notes are on the crystal's structure and ground state.", "In its magnetic order, a distortion shifts atoms by up to 0.04 Å, which is averaged out in the structure that is given."]}}